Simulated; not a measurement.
{"formula": "La2Pd6Ga", "space_group": "P-3m1", "property": "electric field gradients and quadrupole couplings", "method": {"name": "r²SCAN", "program": "our DFT code", "known_error": "In our tests on 74 crystals, 83 quadrupole couplings of various elements lay typically 10% from the measured ones, and within 25% four times in five, though small ones can be far off."}, "notes": ["The gradients are for atoms at rest. Vzz is the tensor's principal value of largest size. A coupling is the size of eQVzz/h, for the isotope's tabulated quadrupole moment Q (Stone, IAEA, INDC(NDS)-0833, 2021).", "The gradient at Pd is what is left of large parts that cancel. In our repeats of gradients over 0.3 × 10²¹ V/m² that passed our other checks, our DFT code's and VASP's sizes differed by over a quarter at 3 of 36 sites of Pd and 12 of 55 of Pt."], "caution": "Some of these results are doubtful; see the notes after them.", "structure": {"cell": {"a": 5.772, "c": 5.937}, "sites": [["La", "2d", "1/3", "2/3", 0.1975], ["Pd", "6i", 0.1709, 0.8291, 0.6907], ["Ga", "1a", 0, 0, 0]], "relaxed_in": "r²SCAN", "starting_structure": "a calculated one from the Open Quantum Materials Database"}, "values": {"sites": {"La": {"Vzz_1e21_V_per_m2": -3.95, "asymmetry": 0.0, "isotope": "139La", "quadrupole_coupling_size_MHz": 19.7, "highest_NQR_line_MHz": 4.22}, "Pd": {"Vzz_1e21_V_per_m2": -12.0, "asymmetry": 0.66, "isotope": "105Pd", "quadrupole_coupling_size_MHz": 192, "highest_NQR_line_MHz": 53.8}, "Ga": {"Vzz_1e21_V_per_m2": -6.97, "asymmetry": 0.0, "Vzz_axis": "along c", "isotope": "69Ga", "quadrupole_coupling_size_MHz": 28.8, "highest_NQR_line_MHz": 14.4}}}, "ground_state": {"method": "r²SCAN", "program": "our DFT code", "energy_above_hull_meV_per_atom": 13, "magnetic_order": "none"}, "notes_on_the_results": {"notes": ["By Löwdin's projections, Ga's p orbital along the axis of Vzz holds 0.83 electrons, and the two across it 0.67 each on average. These counts move charge from anions to cations, so they compare only between sites with like neighbours, and to about 0.03 electron. In our tests an imbalance of under 0.2 electron followed the gradient poorly.", "At La and Pd, a coarser mesh of k-points may change the gradient by up to a quarter, or by 0.04 × 10²¹ V/m² where it is small.", "The remaining notes are on the crystal's structure and ground state.", "The crystal lies 13 meV per atom above another structure of this formula, one built by analogy with a form of La₂Pd₆Be, in space group R-3m."]}, "run_times": {"this_property": ["Our DFT code, r²SCAN single point with electric field gradients, 2 runs (9 atoms): 9 s (1,152 k-points) and 18 s (14×14×14 k-mesh) on 16 vCPUs (AMD EPYC).", "Our DFT code, r²SCAN single point (9 atoms, 675 k-points): 34 s on 4 vCPUs (AMD EPYC).", "Together these used 9.5 vCPU-minutes."]}}